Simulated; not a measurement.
{"material": "amorphous Zr₆₉Al₁₉Hf₆Y₆ oxide", "family": "amorphous high-κ oxides", "design": {"base": "Zr", "second": "Hf", "second_percent": 6, "third": "Al", "third_percent": 19, "fourth": "Y", "fourth_percent": 6, "nitrogen": 0}, "nominal_atomic_percent": {"Al": 6.61, "Hf": 2.09, "O": 65.22, "Y": 2.09, "Zr": 24.0}, "method": "One cell of this glass, which learned potentials quenched from the melt and DFT then relaxed. One cell's values scatter about the glass's. Springs kept the hot anions from pairing. So fast a quench leaves more disorder than a real glass has, and the composition may really crystallise or unmix. VASP then calculated the cells in r²SCAN+rVV10 at one k-point, without spin. A cell counts as relaxed if no force is over 0.15 eV/Å. A learned potential proposes how the ions follow a strain or a field, and directions in which it slides are pinned. That can leave one cell's modulus a fifth too high. The moduli are Voigt's averages, an upper bound. Neighbours are counted within 1.32 times the cation's usual distance to its three nearest anions, and their means are over the cations. The mean bond length averages each kind of bond's median. The formation energy is from the elements' crystals and molecules, whose runs had their own cutoff and k-meshes, with no correction. The electrons' responses are plain r²SCAN's. The spectrum is of independent electrons on a finer mesh, with the empty bands raised by HSE06's shift. Tauc's line is fitted where α is 30,000 to 200,000 per cm, and no gap is given where it ends well below the cells' lowest transitions. The index is at 633 nm, from ε∞ in a finite field, with that spectrum's dispersion.", "check_against_measurements": {"summary": "Against measurements on dense films and bulk glasses of oxides and oxynitrides, this method's mean error, and its root-mean-square error in a change, were: density 1% low and 5% (45 cases); Young's modulus 18% low and 21% (29 cases); index 1% high and 3% (34 cases); dielectric constant κ 3% low and 37% (76 cases); Tauc gap 13% low and 23% (31 cases, and 1 with no value). Over amorphous materials of all sorts, they were 1% high and 2% for 50 bond lengths, and 1% high and 13% for 53 coordination numbers. No formation energy or thermal conductivity was compared.", "properties": {"density": {"bar": "met", "least_change_taken_as_resolved": "12%"}, "Young's modulus": {"bar": "missed, with an error in a change of 21% (23% among films), against a bar of 11% and 64% for predicting no change", "least_change_taken_as_resolved": "26%"}, "refractive index": {"bar": "missed, with an error in a change of 4.1% among films, against a bar of 3.5% and 19% for predicting no change", "least_change_taken_as_resolved": "7%"}, "dielectric constant κ": {"bar": "missed, with an error in a change of 37% (45% among films), against a bar of 15% and 90% for predicting no change", "least_change_taken_as_resolved": "57%"}, "Tauc gap": {"bar": "missed, with an error in a change of 23%, against a bar of 9% and 39% for predicting no change", "least_change_taken_as_resolved": "26%"}, "mean bond length": {"bar": "missed, with an error in a change of 2.7% among films, against a bar of 2% and 22% for predicting no change", "least_change_taken_as_resolved": "4%"}, "mean coordination number": {"bar": "missed, with an error in a change of 13% (15% among films), against a bar of 10% and 69% for predicting no change", "least_change_taken_as_resolved": "17%"}}}, "known_limit": "In the comparison with measurements, five of nine films with much La or Zr had a calculated κ of 1.6 to 1.8 times the measured one, though two of LaLuO₃ had a third too little. So a rise in κ that comes from adding either may not be real.", "atoms_in_the_cell": {"Al": 6, "Hf": 2, "O": 64, "Y": 2, "Zr": 24}, "density_g_per_cm3": 5.231, "youngs_modulus_gpa": 128.703, "mean_coordination": 5.971, "mean_bond_length_angstrom": 2.096, "formation_energy_ev_per_atom": -3.591, "static_dielectric_constant": 19.755, "refractive_index": 2.077, "tauc_gap_ev": 5.392, "bulk_modulus_gpa": 116.051, "shear_modulus_gpa": 48.93, "electronic_dielectric_constant": 4.18, "hse06_gap_between_levels_at_gamma_ev": 5.246, "failures": [], "structure_from_the_learned_potential": {"cubic_cell_side_angstrom": 10.754, "positions_angstrom": {"Al": [[6.576, 2.344, 0.529], [5.823, 4.197, 7.268], [5.638, 8.714, 6.824], [8.397, 6.413, 4.077], [0.812, 7.54, 7.86], [7.555, 1.539, 3.357]], "Hf": [[8.65, 3.577, 9.062], [4.165, 2.922, 9.719]], "O": [[8.02, 1.872, 10.353], [4.506, 4.358, 8.385], [6.826, 7.298, 3.945], [10.499, 2.129, 5.897], [4.226, 1.231, 8.491], [4.511, 7.549, 6.143], [2.036, 8.504, 1.304], [7.328, 8.407, 6.98], [10.34, 2.504, 8.578], [5.816, 9.631, 2.122], [1.724, 0.758, 6.879], [3.21, 5.917, 10.544], [0.953, 1.22, 3.36], [4.253, 8.351, 10.436], [3.743, 1.751, 5.46], [5.674, 6.888, 1.563], [6.621, 2.628, 2.249], [1.636, 3.903, 5.88], [8.65, 9.949, 1.118], [2.186, 5.861, 2.106], [2.826, 0.148, 10.747], [3.434, 5.861, 4.764], [10.46, 10.296, 9.196], [2.749, 3.239, 3.549], [3.165, 3.114, 0.743], [8.221, 5.075, 2.85], [9.375, 6.998, 5.529], [5.278, 1.35, 0.003], [5.54, 10.143, 5.796], [8.083, 5.608, 9.0], [9.887, 7.329, 8.341], [7.184, 3.259, 7.814], [5.846, 3.897, 0.026], [3.721, 0.958, 2.736], [9.789, 10.198, 5.978], [4.492, 9.352, 8.029], [5.4, 4.753, 3.15], [6.721, 9.83, 9.795], [0.461, 0.384, 0.907], [1.082, 7.003, 4.147], [9.111, 2.01, 2.53], [10.505, 4.321, 3.935], [2.183, 3.467, 9.239], [6.128, 5.95, 7.065], [8.233, 10.56, 3.669], [1.15, 8.358, 6.324], [7.755, 5.236, 5.355], [1.913, 8.363, 8.954], [0.352, 9.357, 3.257], [8.413, 0.601, 7.888], [8.514, 4.283, 0.352], [7.948, 2.223, 4.989], [1.784, 6.051, 7.729], [0.079, 4.948, 9.638], [3.075, 9.899, 5.086], [3.834, 8.216, 3.292], [5.327, 3.895, 5.568], [7.929, 6.946, 0.762], [5.945, 1.099, 4.057], [10.519, 8.109, 0.268], [9.269, 7.666, 3.082], [0.721, 3.146, 1.351], [10.611, 5.692, 1.25], [9.653, 4.569, 7.187]], "Y": [[3.714, 6.866, 8.694], [7.651, 0.135, 5.879]], "Zr": [[6.674, 5.166, 1.463], [9.205, 3.677, 5.407], [2.136, 1.52, 1.581], [10.453, 0.738, 7.518], [9.684, 3.881, 1.975], [1.675, 1.973, 5.077], [0.506, 7.457, 2.123], [8.44, 10.696, 9.888], [3.743, 7.297, 1.331], [1.825, 4.981, 4.027], [1.245, 9.567, 10.447], [0.934, 4.166, 7.832], [7.398, 8.447, 2.063], [2.816, 7.9, 5.002], [1.674, 4.613, 0.274], [4.819, 2.836, 3.842], [8.177, 6.526, 7.173], [4.672, 10.244, 3.654], [3.701, 0.27, 6.798], [10.391, 8.602, 4.988], [9.48, 6.453, 10.296], [10.014, 0.139, 2.498], [4.756, 10.286, 9.928], [5.531, 5.916, 4.939]]}}, "structure_relaxed_by_dft": {"cubic_cell_side_angstrom": 10.747, "positions_angstrom": {"Al": [[6.574, 2.339, 0.532], [5.809, 4.203, 7.265], [5.64, 8.704, 6.81], [8.385, 6.405, 4.08], [0.82, 7.539, 7.853], [7.546, 1.537, 3.364]], "Hf": [[8.638, 3.564, 9.056], [4.166, 2.928, 9.715]], "O": [[8.014, 1.87, 10.349], [4.491, 4.379, 8.382], [6.816, 7.294, 3.946], [10.502, 2.14, 5.905], [4.223, 1.239, 8.487], [4.509, 7.544, 6.13], [2.037, 8.504, 1.307], [7.336, 8.416, 6.96], [10.34, 2.499, 8.588], [5.81, 9.629, 2.113], [1.728, 0.748, 6.873], [3.22, 5.904, 10.526], [0.946, 1.213, 3.366], [4.252, 8.348, 10.429], [3.75, 1.749, 5.457], [5.671, 6.886, 1.559], [6.622, 2.635, 2.25], [1.637, 3.911, 5.872], [8.641, 9.942, 1.118], [2.189, 5.862, 2.1], [2.827, 0.157, 10.743], [3.418, 5.861, 4.751], [10.459, 10.288, 9.188], [2.735, 3.229, 3.544], [3.175, 3.123, 0.748], [8.217, 5.077, 2.849], [9.375, 6.964, 5.526], [5.274, 1.351, 0.01], [5.536, 10.131, 5.779], [8.078, 5.599, 8.997], [9.888, 7.323, 8.335], [7.156, 3.252, 7.82], [5.853, 3.893, 0.016], [3.714, 0.961, 2.739], [9.785, 10.192, 5.972], [4.503, 9.347, 8.017], [5.39, 4.752, 3.142], [6.722, 9.816, 9.781], [0.458, 0.388, 0.907], [1.069, 6.993, 4.14], [9.104, 2.011, 2.546], [10.489, 4.314, 3.934], [2.183, 3.455, 9.237], [6.124, 5.956, 7.077], [8.223, 10.546, 3.663], [1.138, 8.353, 6.317], [7.732, 5.23, 5.35], [1.917, 8.365, 8.945], [0.349, 9.345, 3.254], [8.415, 0.612, 7.889], [8.515, 4.284, 0.346], [7.945, 2.211, 4.997], [1.789, 6.047, 7.718], [0.093, 4.953, 9.627], [3.069, 9.894, 5.075], [3.831, 8.206, 3.29], [5.317, 3.904, 5.568], [7.931, 6.935, 0.761], [5.938, 1.104, 4.054], [10.512, 8.106, 0.269], [9.258, 7.662, 3.092], [0.725, 3.151, 1.36], [10.6, 5.684, 1.256], [9.632, 4.551, 7.194]], "Y": [[3.736, 6.832, 8.663], [7.646, 0.13, 5.889]], "Zr": [[6.675, 5.165, 1.456], [9.187, 3.673, 5.408], [2.139, 1.526, 1.576], [10.457, 0.735, 7.509], [9.678, 3.879, 1.975], [1.679, 1.973, 5.073], [0.503, 7.457, 2.117], [8.444, 10.685, 9.88], [3.737, 7.29, 1.327], [1.805, 4.978, 4.017], [1.246, 9.562, 10.438], [0.931, 4.156, 7.83], [7.397, 8.444, 2.056], [2.804, 7.896, 5.001], [1.683, 4.617, 0.278], [4.806, 2.833, 3.838], [8.168, 6.525, 7.173], [4.666, 10.235, 3.654], [3.707, 0.267, 6.798], [10.366, 8.588, 4.977], [9.481, 6.442, 10.285], [10.008, 0.146, 2.502], [4.758, 10.275, 9.926], [5.514, 5.917, 4.925]]}}, "run_times": ["melt and quench on the learned potential PET-MAD-S 1.6 (with VASP's single points, to correct its pressure), 6 runs (98 to 103 atoms): 5,098 to 7,643 s each on 4 vCPUs (AMD EPYC).", "r²SCAN+rVV10 relaxation in VASP, 6 runs (98 to 103 atoms): 388 to 846 s each on 16 vCPUs (AMD EPYC, Intel Xeon).", "r²SCAN response to a field in VASP, 4 runs (98 to 103 atoms): 868 to 2,464 s each on 16 vCPUs (AMD EPYC, Intel Xeon).", "r²SCAN+rVV10 force constants in VASP, 4 runs (98 to 103 atoms): 522 to 696 s each on 16 vCPUs (AMD EPYC, Intel Xeon).", "r²SCAN+rVV10 elastic constants in VASP, 6 runs (98 to 103 atoms): 728 to 1,313 s each on 16 vCPUs (AMD EPYC).", "HSE06 levels in VASP, 4 runs (98 to 103 atoms): 269 to 297 s each on 16 vCPUs (AMD EPYC, Intel Xeon).", "r²SCAN optical spectrum in VASP, 4 runs (98 to 103 atoms): 534 to 824 s each on 16 vCPUs (AMD EPYC, Intel Xeon)."]}